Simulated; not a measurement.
{"formula": "HfZrPd3", "space_group": "C2/m", "property": "plasma frequency and Fermi velocity", "method": {"name": "r²SCAN", "program": "The DFT code and BoltzTraP2 26.3.1", "known_error": "In our tests on 28 metals, its plasma frequencies missed the measured ones by 13% in the median and were mostly too high, most of all in the magnets Fe and FeSn, at 1.7 and 2.6 times the measured."}, "notes": ["BoltzTraP2 interpolated the bands from 2360 irreducible k-points. The sums over the Fermi surface are at 300 K, without spin–orbit coupling. The plasma frequency is Drude's, unscreened. All electrons are taken to have one mean free path λ, which isn't calculated. Correlations that make electrons heavier are left out."], "structure": {"cell": {"a": 10.126, "b": 3.746, "c": 9.213, "beta": 90.32}, "sites": [["Hf", "4i", 0.1416, 0, 0.07], ["Zr", "4i", 0.3574, 0, 0.4309], ["Pd", "4i", 0.0529, 0, 0.3545], ["Pd", "4i", 0.2506, 0, 0.7537], ["Pd", "4i", 0.444, 0, 0.1404]], "relaxed_in": "r²SCAN", "starting_structure": "a calculated one from the Alexandria database"}, "values": {"plasma_frequency_eV": 3.55, "rms_fermi_velocity_1e5_m_per_s": 3.72, "resistivity_times_mean_free_path_1e-16_ohm_m2": 16.2, "lowest_plasma_frequency_eV": 2.75, "highest_plasma_frequency_eV": 3.95, "resistivity_times_mean_free_path_along_best_axis_1e-16_ohm_m2": 12.3, "resistivity_times_mean_free_path_along_worst_axis_1e-16_ohm_m2": 25.9}, "ground_state": {"method": "r²SCAN", "program": "dft", "energy_above_hull_meV_per_atom": 93, "magnetic_order": "none"}, "notes_on_the_results": {"notes": ["The plasma frequency is 3.95 eV along b, 3.82 at 10° from [101] and 2.75 at 15° from [10−1], with a root mean square of 3.55. On their own k-mesh, these sums have 0.61 states per eV and atom at the Fermi level.", "The resistivity times λ is 12.3 × 10⁻¹⁶ Ω m² along b, 15.4 at 19° from the normal to the bc plane and 25.9 at 19° from c, with a harmonic mean of 16.2."]}, "run_times": {"this_property": ["r²SCAN single point with band energies, 9 runs (10 atoms, 288 k-points): from 13 s (bands at 124 k-points) to 43 s (bands at 320 k-points) on 16 vCPUs (Intel Xeon), summing to 4.3 min.", "BoltzTraP2, band interpolation and Boltzmann transport, 4 runs (10 atoms, 8 bands): from 4 s (124 irreducible k-points) to 25 s (2,360 irreducible k-points) on 4 vCPUs (Intel Xeon), summing to 39 s.", "Together these used 72 vCPU-minutes."]}}